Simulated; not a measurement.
{"formula": "Ba2MgSi2O7", "space_group": "C2/c", "property": "point defect", "of": {"defect": "Gd on Ba's site"}, "method": {"name": "HSE06 supercell at one k-point, with the atoms held where r²SCAN left them after a search in PBEsol, and corrected for its size, with the 4f electrons of Gd held in the core, as many as Gd³⁺ has", "program": "VASP 6.6.1, with our DFT code for the band gap and the permittivities, and pydefect 0.10.1 for the correction", "known_error": "This sort of defect wasn't checked systematically, but donors' levels deeper than 0.1 eV were 0.3 eV from measured ones on average, and anion vacancies' 0.5 eV; any level at which the 4f shell of Gd gains or loses an electron is missing, and so is any charge that needs one."}, "notes": ["Charges from +1 to −1 were calculated, in a supercell of 72 atoms whose images lie 9.6 Å apart. There, at one mean-value k-point, away from Γ, VASP relaxed eleven defect structures with PBEsol, and then, with r²SCAN, the best at each charge that the defect held. A relaxation stops, often at its first step in the second functional, once it is predicted to gain under 4 meV more in the first or 8 meV in the second, and that gain is counted. One that runs out of steps may have up to 50 meV left. The size correction (after Kumagai and Oba) uses a static permittivity of 7.3 to 9.7 by axis.", "The 4f electrons of Gd are held in the core, so any band edge, level or trapping that they would bring is left out.", "Only the nearest neighbours are listed, so longer bonds may be left out.", "The remaining notes are on the crystal's structure and ground state.", "The gap in r²SCAN is typically 20 to 30% too narrow, by our tests."], "caution": "Some of these results are doubtful; see the notes after them.", "values": {"host_band_gap_eV": 6.25, "stable_charges": [1, 0], "further_charges_may_be_stable": true, "transition_levels": [{"charges": "+1/0", "above_valence_band_eV": null, "below_conduction_band_eV": null}]}, "structure": {"cell": {"a": 8.429, "b": 10.739, "c": 8.463, "beta": 110.77}, "sites": [["Ba", "8f", 0.2264, 0.0437, 0.4742], ["Mg", "4e", 0, 0.7417, 0.25], ["Si", "8f", 0.1145, 0.2835, 0.1367], ["O", "4e", 0, 0.3343, 0.25], ["O", "8f", 0.0291, 0.3523, 0.9551], ["O", "8f", 0.1105, 0.1337, 0.132], ["O", "8f", 0.1983, 0.1567, 0.7673]], "relaxed_in": "r²SCAN", "starting_structure": "a calculated one from the Materials Project"}, "ground_state": {"method": "r²SCAN", "program": "our DFT code", "energy_above_hull_meV_per_atom": 0, "magnetic_order": "none"}, "notes_on_the_results": {"notes": ["VASP then ran HSE06 on two of the defect's structures and on the perfect cell, with the atoms held. Those are the states that were stable in r²SCAN or might become so, and the hybrid hasn't tested any other charge. The valence-band top is the perfect cell's highest level, moved by r²SCAN's step from its k-point to the true top, and the gap of 6.3 eV is HSE06's by our DFT code.", "As the Fermi level rises through the gap, the defect's charge goes from +1 to 0. (+1/0) isn't settled: at a charge of 0, the study in r²SCAN, with self-interaction taken out, traps its electron, and the hybrid binds it less than that study does, and by under 0.6 eV if at all, on a structure from that study. It isn't known whether the defect can turn negative.", "Counting from the valence-band top, the study from r²SCAN's energies, in the same gap, has (+1/0) at 4.21 eV. That study's energy at a charge of 0 isn't plain r²SCAN's, whose self-interaction tends to spread a carrier. The trapped electron's energy is taken from its orbital, as calculated in the same structure without that carrier. Not all of that study's levels are settled.", "At a charge of +1, it has 8 O at 2.36 to 2.96 Å, where Ba had 8 O at 2.70 to 2.94 Å.", "With self-interaction taken out, the study in r²SCAN traps an electron 2.04 eV from the conduction-band bottom, at a charge of 0. Methods can differ by half an eV or more on such a carrier, even on one structure.", "These further numbers aren't settled. A state at a charge of 0 isn't counted, since a carrier is bound less than in r²SCAN with its self-interaction taken out. If it is counted, then by HSE06's own states, at +1 and 0, (+1/0) lies 0.17 eV below the conduction-band bottom.", "No starting structure put a second electron into the first one's distortion, so a state with two may lie lower than any here, which would deepen its level or add one.", "HSE06 often makes so wide a gap too narrow, by a few tenths of an eV or, in the widest, by over 2 eV, so levels may lie further from one edge or both than is given, and one just inside the true gap may be missed.", "Another form of this crystal is 1 meV per atom lower, so this one may be unstable to a distortion that this supercell can't hold."]}, "run_times": {"this_property": ["Our DFT code, r²SCAN single point (24 atoms, 30 k-points): 12 s on 4 vCPUs (AMD EPYC).", "Our DFT code, HSE06 single point with band energies (24 atoms, 18 k-points, bands at 1 k-point): 72 s on 16 vCPUs (AMD EPYC).", "Our DFT code, r²SCAN single point with band energies (24 atoms, 63 k-points, bands at 4 k-points): 9 s on 16 vCPUs (AMD EPYC).", "Our DFT code, r²SCAN DFPT Γ-point phonons, permittivity and Born charges with their ground state (24 atoms, 30 k-points, further k-points of its own for the field's response): 49 s on 16 vCPUs (AMD EPYC).", "pydefect, finite-size charge corrections, 17 runs: 2 to 3 s each on 4 vCPUs (AMD EPYC), summing to 36 s.", "Its runs, timed or not, include those on the perfect crystal, and the semilocal search for the defect's structures."]}}